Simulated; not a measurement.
{"conductor": "TiC (rock salt)", "boundary": "Σ83 (119)[1-10] symmetric tilt boundary", "disorientation_deg": 17.9, "series": ["The resistance of grain boundaries in TiC (rock salt): symmetric tilt about [1-10]", "The resistance of the Σ83 (119)[1-10] symmetric tilt boundary in cubic conductors"], "method": "Landauer transmission at zero bias between two semi-infinite perfect crystals, from plane-wave PAW DFT in our DFT code, in r²SCAN, PBEsol and LAK (the meta-GGA of Lebeda, Aschebrock and Kümmel), all on one structure. The junction's potential comes from a slab of 312 atoms, with about 25 Å or more of each crystal, k-points that span 57 Å or more, Fermi–Dirac occupations at 300 K and no search for lower electronic states. Each crystal's potential comes from a bulk run of its own. The plane waves fade out smoothly around 390 eV in r²SCAN, 390 eV in PBEsol and 570 eV in LAK. The conductance per area, G, is averaged over the electrons' energies at 300 K, with the atoms at rest, and is summed over 1,053 inequivalent k-points in r²SCAN, which the program refined. With G₁ and G₂ the perfect crystals' ballistic conductances, the specific resistance is 1/G − (1/G₁ + 1/G₂)/2, a formula that takes the arriving electrons' directions to be randomised. 1 fΩ m² is 10⁻¹⁵ Ω m². In r²SCAN, PBEsol and LAK we left out the program's second self-consistent run, at 300 K and on refined k-points.", "structure_found_by": "The clean boundary is flat, ordered and at 0 K. 2,243 trials on interatomic potentials, ranked by the learned potential PET-MAD, proposed its forms, at the crystal's own composition. r²SCAN relaxed the best in a periodic bicrystal, whose boundaries are about 13 Å apart, and this is the lowest that ended soundly, or the simplest that ties with it. It was then set between two perfect crystals at r²SCAN's lattice, which were held at the offset of that bicrystal's grains, and r²SCAN relaxed the 25 Å between them again, in a slab with about 7 Å or more of each.", "tests": "On 15 ordered grain boundaries in 11 conductors, 25 Å of each crystal in the slab changed the resistance by at most 0.5%. Relaxing a region about 10 Å thicker around each of those boundaries changed its resistance by at most 2%. As a second code, SIESTA with TBtrans repeated 200 of our smaller ordered boundaries in PBEsol, on the same structures and by the same formula. Of those, 95 had a guest, and 183 were drawn at random. It gave no result on 2 more. Our DFT code's whole resistance differed from SIESTA's by a median 1.3%, and by at most 20%.", "lab_check": "We found no usable measurement of the resistance of a boundary or fault in such a compound. On elemental metals' clean boundaries this method missed its lab check, as in earlier studies, since real polycrystals resisted up to several times as much.", "doubts": ["Some of these results are doubtful; see the notes after them."], "results": {"r²SCAN": {"specific_resistance_fOhm_m2": 8.12, "conductance_per_fOhm_m2": 0.08788, "perfect_crystal's_ballistic_conductance_per_fOhm_m2": 0.307, "percent_of_channels_reflected": 71.4, "program's_estimate_of_the_k_sum's_error_in_the_conductance_percent": 0.8}, "PBEsol": {"specific_resistance_fOhm_m2": 8.21, "conductance_per_fOhm_m2": 0.08723, "perfect_crystal's_ballistic_conductance_per_fOhm_m2": 0.307, "percent_of_channels_reflected": 71.6, "program's_estimate_of_the_k_sum's_error_in_the_conductance_percent": 0.7}, "LAK": {"specific_resistance_fOhm_m2": 7.67, "conductance_per_fOhm_m2": 0.0919, "perfect_crystal's_ballistic_conductance_per_fOhm_m2": 0.311, "percent_of_channels_reflected": 70.5, "program's_estimate_of_the_k_sum's_error_in_the_conductance_percent": 0.8}}, "range_across_methods_as_percent_of_their_mean": 6.8, "resistivity_that_one_such_boundary_across_a_line_every_10_nm_would_add_uOhm_cm": {"r²SCAN": 81.2, "PBEsol": 82.1, "LAK": 76.7}, "copper_calculated_likewise": {"boundary": "Σ5 (210)[001] symmetric tilt boundary", "specific_resistance_fOhm_m2": {"r²SCAN": 0.142, "PBEsol": 0.14, "LAK": 0.146}, "this_boundary's_over_that": {"r²SCAN": 57, "PBEsol": 59, "LAK": 53}}, "the_boundary": {"about": "In r²SCAN, for the clean boundary in the periodic bicrystal. A bond joins unlike atoms within 2.7 Å. An atom is disturbed if its neighbours lie, as a root mean square, over a tenth of the shortest bond from their places in either grain.", "lattice_constants_A": [4.328, 4.328, 4.328], "energy_J_m2": 2.051, "excess_volume_A3_per_A2": 0.5, "repeat's_area_A2": 42.7, "the_boundary's_plane_is": "no mirror or glide plane", "disturbed_atoms_per_nm2": 44.5, "net_bonds_missing_per_nm2": 9.4, "shortest_distances_A": {"bicrystal": {"C–C": 1.39, "C–Ti": 1.97, "Ti–Ti": 2.86}, "bulk": {"C–C": 3.06, "C–Ti": 2.16, "Ti–Ti": 3.06}}}, "its_electrons": {"method": "r²SCAN", "percent_reflected_at_0.15_eV_below_the_Fermi_level_at_it_and_0.15_eV_above": [77, 72, 59], "least_and_most_Bader_charge_e": {"between_the_crystals": {"Ti": [1.57, 1.81], "C": [-1.85, -1.16]}, "in_the_lower_crystal": {"Ti": 1.79, "C": -1.79}}}, "structure": {"repeat_in_the_plane_A": [[3.0601, 0.0, 0.0], [1.53, 13.9392, 0.0]], "lower_crystal": {"fills_the_heights_below_A": 0.441, "vectors_A": [[-3.0601, 0.0, 0.0], [1.53, -13.9392, 0.0], [0.0, 3.023, 0.475]], "atoms_A": [["Ti", 3.06, 3.406, 3.885], ["C", 3.06, 6.093, 6.498]]}, "atoms_between_A": [["Ti", 3.06, 10.118, 0.564], ["C", 1.53, 11.628, 0.798], ["Ti", 3.06, 13.138, 1.035], ["C", 3.06, 0.712, 1.262], ["Ti", 1.53, 2.229, 1.503], ["C", 3.06, 3.745, 1.738], ["Ti", 1.53, 5.257, 1.988], ["C", 3.06, 6.768, 2.229], ["Ti", 1.53, 8.272, 2.47], ["C", 3.06, 9.776, 2.712], ["Ti", 1.53, 11.283, 2.937], ["C", 3.06, 12.792, 3.166], ["Ti", 3.06, 0.37, 3.391], ["C", 1.53, 1.89, 3.616], ["Ti", 3.06, 3.413, 3.864], ["C", 1.53, 4.931, 4.114], ["Ti", 3.06, 6.436, 4.377], ["C", 1.53, 7.939, 4.634], ["Ti", 3.06, 9.439, 4.858], ["C", 1.53, 10.937, 5.096], ["Ti", 3.06, 12.445, 5.296], ["C", 3.06, 0.022, 5.511], ["Ti", 1.53, 1.547, 5.722], ["C", 3.06, 3.082, 5.961], ["Ti", 1.53, 4.605, 6.245], ["C", 3.06, 6.11, 6.542], ["Ti", 1.53, 7.612, 6.783], ["C", 3.06, 9.099, 7.057], ["Ti", 1.53, 10.61, 7.246], ["C", 3.06, 12.097, 7.457], ["Ti", 1.53, 13.599, 7.613], ["C", 1.53, 1.198, 7.81], ["Ti", 3.06, 2.727, 8.023], ["C", 1.53, 4.268, 8.354], ["Ti", 3.06, 5.771, 8.667], ["C", 1.53, 7.269, 9.027], ["Ti", 3.06, 8.814, 9.213], ["C", 1.53, 10.275, 9.492], ["Ti", 3.06, 11.768, 9.638], ["C", 1.53, 13.272, 9.769], ["Ti", 1.53, 0.814, 9.846], ["C", 3.06, 2.399, 10.05], ["Ti", 1.53, 3.871, 10.36], ["C", 3.06, 5.36, 10.96], ["Ti", 1.53, 7.033, 11.085], ["C", 3.06, 8.427, 11.475], ["Ti", 1.53, 9.979, 11.742], ["C", 3.06, 11.502, 11.906], ["Ti", 1.53, 13.0, 11.951], ["C", 1.53, 0.625, 11.962], ["Ti", 3.06, 1.969, 11.973], ["C", 3.06, 4.519, 12.072], ["Ti", 1.53, 3.754, 13.577], ["C", 3.06, 2.331, 13.91], ["Ti", 1.53, 0.714, 14.077], ["C", 1.53, 13.16, 14.127], ["Ti", 3.06, 11.608, 14.215], ["C", 1.53, 10.097, 14.384], ["Ti", 3.06, 8.638, 14.781], ["C", 1.53, 7.143, 15.023], ["Ti", 3.06, 5.734, 15.437], ["C", 1.53, 4.206, 15.569], ["Ti", 3.06, 2.639, 15.925], ["C", 1.53, 1.103, 16.118], ["Ti", 1.53, 13.491, 16.3], ["C", 3.06, 11.989, 16.448], ["Ti", 1.53, 10.517, 16.68], ["C", 3.06, 9.009, 16.887], ["Ti", 1.53, 7.544, 17.231], ["C", 3.06, 6.015, 17.456], ["Ti", 1.53, 4.499, 17.754], ["C", 3.06, 2.987, 17.989], ["Ti", 1.53, 1.445, 18.216], ["C", 1.53, 13.863, 18.417], ["Ti", 3.06, 12.357, 18.635], ["C", 1.53, 10.847, 18.838], ["Ti", 3.06, 9.367, 19.105], ["C", 1.53, 7.851, 19.332], ["Ti", 3.06, 6.347, 19.611], ["C", 1.53, 4.834, 19.847], ["Ti", 3.06, 3.31, 20.101], ["C", 1.53, 1.793, 20.329], ["Ti", 3.06, 0.274, 20.552], ["C", 3.06, 12.7, 20.771], ["Ti", 1.53, 11.198, 21.01], ["C", 3.06, 9.689, 21.236], ["Ti", 1.53, 8.188, 21.494], ["C", 3.06, 6.678, 21.731], ["Ti", 1.53, 5.164, 21.978], ["C", 3.06, 3.65, 22.219], ["Ti", 1.53, 2.131, 22.451], ["C", 3.06, 0.617, 22.685], ["Ti", 3.06, 13.045, 22.915], ["C", 1.53, 11.534, 23.148], ["Ti", 3.06, 10.03, 23.389], ["C", 1.53, 8.518, 23.627], ["Ti", 3.06, 7.008, 23.864], ["C", 1.53, 5.498, 24.11], ["Ti", 3.06, 3.982, 24.341], ["C", 1.53, 2.471, 24.585], ["Ti", 3.06, 0.957, 24.814], ["C", 3.06, 13.385, 25.056]], "upper_crystal": {"fills_the_heights_above_A": 25.17, "vectors_A": [[3.0601, 0.0, 0.0], [-1.53, 13.9392, 0.0], [0.0, -3.023, 0.475]], "atoms_A": [["Ti", 1.53, 10.533, 16.738], ["C", 1.53, 7.846, 19.351]]}}, "notes_on_the_results": {"doubts": ["Few or none of the search's random starts led straight to this form, so a lower one may well exist."]}, "run_times": ["r²SCAN relaxation between two leads, in our DFT code (160 atoms): 109 s on 32 vCPUs (AMD EPYC).", "r²SCAN transmission in our DFT code (312 atoms): 7,750 s on 32 vCPUs (Intel Xeon).", "PBEsol transmission in our DFT code (312 atoms): 11,345 s on 32 vCPUs (AMD EPYC).", "LAK transmission in our DFT code, in which at least one calculation stopped for want of memory: 671 s on 32 vCPUs (AMD EPYC).", "LAK transmission in our DFT code (312 atoms): 461 s on one H100."]}